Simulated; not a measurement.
{"formula": "EuCrTeO6", "space_group": "P-31c", "property": "infrared spectrum", "method": {"name": "PBEsol+U (U = 2.8 eV on Cr and 8.8 eV on Eu), from the harmonic vibrations at Γ and the Born charges", "program": "dft", "known_error": "In our tests of r²SCAN on 200 measured infrared and Raman lines of 41 crystals, half of the frequencies were within 1.6% and nine in ten within 7%, soft ones worst, but no intensity was compared with a measurement; none of those tests was on a magnet or was in PBEsol+U."}, "notes": ["By symmetry, the optical modes are 3A1g + 8Eg, seen in Raman spectra alone; 5A2u + 9Eu, seen in infrared spectra alone; and 4A1u + 5A2g, seen in neither.", "Only a few kinds of bond are examined in naming a mode's motion, so it may also stretch others.", "The magnetic order has less symmetry than the atoms, and the modes are averaged over its domains, so any splitting that it causes is left out.", "The lines are at their harmonic, transverse frequencies. Stability away from Γ wasn't calculated. Intensities are areas, averaged over directions and for a mole of the formula as it's written. A relative one has the largest as 100, and is null where symmetry forbids the line. Brackets give the direction of the field that is absorbed. Only the main shares of the kinetic energy are given.", "The values leave out spin–orbit coupling.", "The remaining notes are on the crystal's structure and ground state.", "r²SCAN puts Eu's filled 4f levels too high, which narrows the gap of a compound of divalent Eu or closes it, and its volume can be 5% too small. It also binds trivalent Eu too weakly, by about 0.6 eV for each Eu atom beyond its usual error, in our test against measurement.", "Beside the open 4f shell of trivalent Ce, Eu or Yb, the gap in r²SCAN usually opens at the 4f levels, and was 4 to 8 times too narrow in our tests on five oxides.", "r²SCAN can choose the wrong magnetic order, or give one to a crystal that really has none."], "caution": "The crystal's structure or ground state is in some doubt; see the notes after the results.", "values": {"infrared_active_lines": 14, "strongest_line_cm-1": 465, "its_intensity_km_per_mol": 2264, "total_intensity_km_per_mol": 6737, "highest_polar_longitudinal_frequency_cm-1": 711, "lines": [{"frequency_cm-1": 98, "symmetry": "Eg", "relative_intensity": null, "raman_active": true, "kinetic_energy": "Te 48%, O 33%, Cr 19%"}, {"frequency_cm-1": 101, "symmetry": "Eu (⊥ c)", "relative_intensity": 0, "raman_active": false, "kinetic_energy": "Eu 98%"}, {"frequency_cm-1": 133, "symmetry": "Eu (⊥ c)", "relative_intensity": 15, "raman_active": false, "kinetic_energy": "Eu 64%, Te 16%"}, {"frequency_cm-1": 136, "symmetry": "A2g", "relative_intensity": null, "raman_active": false, "kinetic_energy": "Te 54%, O 35%"}, {"frequency_cm-1": 136, "symmetry": "A2u (∥ c)", "relative_intensity": 10, "raman_active": false, "kinetic_energy": "Eu 53%, O 36%"}, {"frequency_cm-1": 176, "symmetry": "A1u", "relative_intensity": null, "raman_active": false, "kinetic_energy": "Eu 98%"}, {"frequency_cm-1": 207, "symmetry": "Eu (⊥ c)", "relative_intensity": 1, "raman_active": false, "kinetic_energy": "O 98%"}, {"frequency_cm-1": 210, "symmetry": "A2g", "relative_intensity": null, "raman_active": false, "kinetic_energy": "Cr 63%, Te 24%"}, {"frequency_cm-1": 211, "symmetry": "A2u (∥ c)", "relative_intensity": 1, "raman_active": false, "kinetic_energy": "Cr 51%, Te 37%"}, {"frequency_cm-1": 241, "symmetry": "Eg", "relative_intensity": null, "raman_active": true, "kinetic_energy": "O 96%"}, {"frequency_cm-1": 273, "symmetry": "A2u (∥ c)", "relative_intensity": 5, "raman_active": false, "kinetic_energy": "O 75%"}, {"frequency_cm-1": 305, "symmetry": "A2g", "relative_intensity": null, "raman_active": false, "kinetic_energy": "O 85%"}, {"frequency_cm-1": 314, "symmetry": "Eu (⊥ c)", "relative_intensity": 23, "raman_active": false, "kinetic_energy": "O 82%, Te 16%"}, {"frequency_cm-1": 320, "symmetry": "A1u", "relative_intensity": null, "raman_active": false, "kinetic_energy": "O 100%"}, {"frequency_cm-1": 329, "symmetry": "Eg", "relative_intensity": null, "raman_active": true, "kinetic_energy": "O 81%, Te 19%"}, {"frequency_cm-1": 349, "symmetry": "A1g", "relative_intensity": null, "raman_active": true, "kinetic_energy": "O 100%"}, {"frequency_cm-1": 365, "symmetry": "Eu (⊥ c)", "relative_intensity": 2, "raman_active": false, "kinetic_energy": "Cr 55%, Te 28%, O 17%"}, {"frequency_cm-1": 372, "symmetry": "Eg", "relative_intensity": null, "raman_active": true, "kinetic_energy": "Cr 59%, Te 22%, O 20%"}, {"frequency_cm-1": 465, "symmetry": "Eu (⊥ c)", "relative_intensity": 100, "raman_active": false, "kinetic_energy": "O 79%, Cr 20%", "motion": "stretches Cr–O"}, {"frequency_cm-1": 476, "symmetry": "Eg", "relative_intensity": null, "raman_active": true, "kinetic_energy": "O 85%", "motion": "stretches Cr–O"}, {"frequency_cm-1": 487, "symmetry": "Eu (⊥ c)", "relative_intensity": 33, "raman_active": false, "kinetic_energy": "O 94%", "motion": "stretches Cr–O"}, {"frequency_cm-1": 494, "symmetry": "Eg", "relative_intensity": null, "raman_active": true, "kinetic_energy": "O 94%", "motion": "stretches Cr–O"}, {"frequency_cm-1": 520, "symmetry": "A2u (∥ c)", "relative_intensity": 23, "raman_active": false, "kinetic_energy": "O 72%, Cr 26%", "motion": "stretches Cr–O"}, {"frequency_cm-1": 534, "symmetry": "A2g", "relative_intensity": null, "raman_active": false, "kinetic_energy": "O 87%", "motion": "stretches Cr–O"}, {"frequency_cm-1": 556, "symmetry": "Eu (⊥ c)", "relative_intensity": 18, "raman_active": false, "kinetic_energy": "O 98%", "motion": "stretches Te–O"}, {"frequency_cm-1": 569, "symmetry": "A1g", "relative_intensity": null, "raman_active": true, "kinetic_energy": "O 100%", "motion": "stretches Cr–O"}, {"frequency_cm-1": 573, "symmetry": "A1u", "relative_intensity": null, "raman_active": false, "kinetic_energy": "O 100%", "motion": "stretches Cr–O"}, {"frequency_cm-1": 576, "symmetry": "Eg", "relative_intensity": null, "raman_active": true, "kinetic_energy": "O 97%", "motion": "stretches Te–O"}, {"frequency_cm-1": 583, "symmetry": "A2u (∥ c)", "relative_intensity": 45, "raman_active": false, "kinetic_energy": "O 83%", "motion": "stretches Te–O"}, {"frequency_cm-1": 635, "symmetry": "Eu (⊥ c)", "relative_intensity": 20, "raman_active": false, "kinetic_energy": "O 94%", "motion": "stretches Te–O"}, {"frequency_cm-1": 647, "symmetry": "Eg", "relative_intensity": null, "raman_active": true, "kinetic_energy": "O 94%", "motion": "stretches Te–O"}, {"frequency_cm-1": 684, "symmetry": "A1u", "relative_intensity": null, "raman_active": false, "kinetic_energy": "O 99%", "motion": "stretches Te–O"}, {"frequency_cm-1": 689, "symmetry": "A1g", "relative_intensity": null, "raman_active": true, "kinetic_energy": "O 100%", "motion": "stretches Te–O"}, {"frequency_cm-1": 715, "symmetry": "A2g", "relative_intensity": null, "raman_active": false, "kinetic_energy": "O 80%", "motion": "stretches Te–O"}]}, "structure": {"cell": {"a": 5.128, "c": 10.121}, "sites": [["Eu", "2b", 0, 0, 0], ["Cr", "2c", "1/3", "2/3", 0.25], ["Te", "2d", "2/3", "1/3", 0.25], ["O", "12i", 0.0053, 0.3721, 0.6438]], "relaxed_in": "r²SCAN", "starting_structure": "a calculated one from the Materials Project"}, "ground_state": {"method": "r²SCAN", "program": "dft", "energy_above_hull_meV_per_atom": 0, "magnetic_order": "ferromagnetic", "kind_of_order_is_decided_in_this_method": false}, "notes_on_the_results": {"notes": ["In r²SCAN the gap is under 0.3 eV, so the crystal was relaxed again in PBEsol+U, with a U of 2.8 eV on Cr and 8.8 eV on Eu. These results are for that crystal, and the structure that is given is the one from which it began. The new cell is 1.5% smaller, and its gap on the k-mesh is 1.67 eV.", "The Born charges, as means over directions and each element's atoms, are 4.53 for Eu, 2.82 for Cr, 5.06 for Te and −2.07 for O. A line's dipole needn't follow from the mean Born charges, since their principal values run from 1.92 to 3.26 for Cr and from −2.77 to −1.07 for O.", "The remaining notes are on the crystal's structure and ground state.", "Learned potentials relaxed some other structures of this formula and put them higher, and DFT didn't calculate them, so one may still be lower.", "Its Eu has a moment of about 6 μB, which marks it as trivalent, or nearly so. The real trivalent ion has no moment in its ground state, since its orbital moment, which is left out here, cancels its spin. r²SCAN also puts its one empty majority-spin 4f level at or just above the Fermi level, which closes any real gap or makes it far too narrow.", "The magnetic order is undecided, since the lowest states are too close to rank with confidence.", "A distortion to a lower symmetry strains the crystal by up to 0.3%, which is averaged out in the structure that is given."]}, "run_times": {"this_property": ["r²SCAN+U single point, 4 runs (18 atoms, spin-polarised): from 11 s (24 k-points, light settings) to 27 s (42 k-points) on 4 vCPUs (AMD EPYC), summing to 79 s.", "r²SCAN+U single point (18 atoms, 192 k-points, spin-polarised): 19 s on 16 vCPUs (AMD EPYC).", "r²SCAN+U search for the lowest filling of the orbitals, 2 runs (18 atoms, 12 k-points, spin-polarised, light settings): 47 to 79 s each on 4 vCPUs (AMD EPYC).", "r²SCAN+U relaxation, 2 runs (18 atoms, spin-polarised): 25 s (180 k-points, 2 steps) and 43 s (108 k-points, 7 steps) on 16 vCPUs (AMD EPYC).", "PBEsol+U single point, 4 runs (18 atoms, spin-polarised): from 7 s (24 k-points, light settings) to 21 s (42 k-points) on 4 vCPUs (AMD EPYC), summing to 57 s.", "PBEsol+U search for the lowest filling of the orbitals, 2 runs (18 atoms, 12 k-points, spin-polarised, light settings): 41 s to 1.9 min each on 4 vCPUs (AMD EPYC).", "PBEsol+U relaxation, 2 runs (18 atoms, spin-polarised): 20 s (42 k-points, 7 steps) and 34 s (180 k-points, 2 steps) on 16 vCPUs (AMD EPYC).", "PBEsol+U single point with band energies, 2 runs (18 atoms, 180 k-points, spin-polarised): 26 s (bands at 80 k-points) and 26 s (bands at 33 k-points) on 16 vCPUs.", "PBEsol+U DFPT Γ-point phonons, permittivity and Born charges with their ground state (18 atoms, 75 k-points, 144-point k-mesh for the field's response in a reduced basis, spin-polarised): 33 min on 16 vCPUs (AMD EPYC).", "Together these used 10 vCPU-hours."]}}